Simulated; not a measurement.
{"series": "Ions by the loss of Me from GeMe₃₋ₙBrₙ, in the gas", "what_changes": "the number of Me ligands that Br replaces, n", "about": "These values are gathered from the members' own records, and the series may have further members that aren't given here. A pair of members is compared in the methods that have both. The methods disagree on it if two put it in opposite orders, each by more than any stated margin, and it's otherwise too close to tell if one is within that margin. Signs are counted likewise. A percentage is null where the mean size is within the margin. Agreement between methods doesn't show that they're right.", "quantities": [{"quantity": "the threshold at 0 K of dissociative attachment, with the electron on what is lost, in eV", "methods_and_checks": ["A threshold is the least energy that an electron has to bring for the parts at rest, with no barrier or resonance calculated, and a negative one means that the step gives out energy. Single points in PySCF, in a triple-zeta basis with diffuse functions (quadruple zeta for CCSD(T)), on ωB97X-D3(BJ) structures, with a shared spin–orbit shift and, unless the value is vertical, zero-point energy. A member may never have been made. Each ion has the lowest form that any start reached. Other isomers weren't searched for, and may lie lower. Thresholds of attachment aren't checked against measurements."], "members": [{"member": "e⁻ + GeMe3 → GeMe2 + CH3⁻", "note": "GeMe2 keeps 1 imaginary mode, of up to 65i cm⁻¹, which pushing the atoms that way didn't remove.", "ωB97M-V": 1.95, "PBE0-D3(BJ)": 2.2, "r²SCAN-D4": 2.19, "B2GP-PLYP-D3(BJ)": 2.1, "CCSD(T)": 2.0}, {"member": "e⁻ + GeMe2Br → GeMeBr + CH3⁻", "ωB97M-V": 1.62, "PBE0-D3(BJ)": 1.85, "r²SCAN-D4": 1.83, "B2GP-PLYP-D3(BJ)": 1.75, "CCSD(T)": 1.65}, {"member": "e⁻ + GeMeBr2 → GeBr2 + CH3⁻", "ωB97M-V": 1.23, "PBE0-D3(BJ)": 1.43, "r²SCAN-D4": 1.41, "B2GP-PLYP-D3(BJ)": 1.34, "CCSD(T)": 1.25}], "agreement": {"margin": 0.05, "all methods": {"on_each_member's_sign": {"agree": 3, "disagree": 0}, "on_each_pair's_order": {"agree": 3, "disagree": 0}}, "PBE0-D3(BJ) against ωB97M-V": {"on_each_member's_sign": {"agree": 3, "disagree": 0}, "on_each_pair's_order": {"agree": 3, "disagree": 0}, "mean_difference": 0.227, "mean_absolute_difference_as_percent_of_the_mean_size": 14.2, "mean_absolute_difference_in_changes_between_members_as_percent_of_their_mean_size": 6.9}, "r²SCAN-D4 against ωB97M-V": {"on_each_member's_sign": {"agree": 3, "disagree": 0}, "on_each_pair's_order": {"agree": 3, "disagree": 0}, "mean_difference": 0.21, "mean_absolute_difference_as_percent_of_the_mean_size": 13.1, "mean_absolute_difference_in_changes_between_members_as_percent_of_their_mean_size": 8.3}, "B2GP-PLYP-D3(BJ) against ωB97M-V": {"on_each_member's_sign": {"agree": 3, "disagree": 0}, "on_each_pair's_order": {"agree": 3, "disagree": 0}, "mean_difference": 0.13, "mean_absolute_difference_as_percent_of_the_mean_size": 8.1, "mean_absolute_difference_in_changes_between_members_as_percent_of_their_mean_size": 5.6}, "CCSD(T) against ωB97M-V": {"on_each_member's_sign": {"agree": 3, "disagree": 0}, "on_each_pair's_order": {"agree": 3, "disagree": 0}, "mean_difference": 0.0333, "mean_absolute_difference_as_percent_of_the_mean_size": 2.1, "mean_absolute_difference_in_changes_between_members_as_percent_of_their_mean_size": 4.2}}}, {"quantity": "the threshold at 0 K of dissociative ionisation, in eV", "methods_and_checks": ["A threshold is the least energy that an electron has to bring for the parts at rest, with no barrier or resonance calculated, and a negative one means that the step gives out energy. Single points in PySCF, in a triple-zeta basis with diffuse functions (quadruple zeta for CCSD(T)), on ωB97X-D3(BJ) structures, with a shared spin–orbit shift and, unless the value is vertical, zero-point energy. A member may never have been made. Each ion has the lowest form that any start reached. Other isomers weren't searched for, and may lie lower. The check that follows covers only the members that are marked as within it. On 16 measured thresholds of dissociative ionisation (of halomethanes, three hydrides and three carbonyls), ωB97M-V is off by a mean of 0.25 eV (2.1%), which passes the limit of 3% that was set beforehand, as do its trends."], "members": [{"member": "e⁻ + GeMe3 → GeMe2⁺ + CH3 + 2 e⁻", "ωB97M-V": 9.85, "PBE0-D3(BJ)": 9.86, "r²SCAN-D4": 9.78, "B2GP-PLYP-D3(BJ)": 9.85, "CCSD(T)": 10.01}, {"member": "e⁻ + GeMe2Br → GeMeBr⁺ + CH3 + 2 e⁻", "ωB97M-V": 10.34, "PBE0-D3(BJ)": 10.31, "r²SCAN-D4": 10.2, "B2GP-PLYP-D3(BJ)": 10.31, "CCSD(T)": 10.43}, {"member": "e⁻ + GeMeBr2 → GeBr2⁺ + CH3 + 2 e⁻", "ωB97M-V": 10.92, "PBE0-D3(BJ)": 10.89, "r²SCAN-D4": 10.78, "B2GP-PLYP-D3(BJ)": 10.87, "CCSD(T)": 10.96}], "agreement": {"margin": 0.05, "all methods": {"on_each_member's_sign": {"agree": 3, "disagree": 0}, "on_each_pair's_order": {"agree": 3, "disagree": 0}}, "PBE0-D3(BJ) against ωB97M-V": {"on_each_member's_sign": {"agree": 3, "disagree": 0}, "on_each_pair's_order": {"agree": 3, "disagree": 0}, "mean_difference": -0.0167, "mean_absolute_difference_as_percent_of_the_mean_size": 0.2, "mean_absolute_difference_in_changes_between_members_as_percent_of_their_mean_size": 3.7}, "r²SCAN-D4 against ωB97M-V": {"on_each_member's_sign": {"agree": 3, "disagree": 0}, "on_each_pair's_order": {"agree": 3, "disagree": 0}, "mean_difference": -0.117, "mean_absolute_difference_as_percent_of_the_mean_size": 1.1, "mean_absolute_difference_in_changes_between_members_as_percent_of_their_mean_size": 6.5}, "B2GP-PLYP-D3(BJ) against ωB97M-V": {"on_each_member's_sign": {"agree": 3, "disagree": 0}, "on_each_pair's_order": {"agree": 3, "disagree": 0}, "mean_difference": -0.0267, "mean_absolute_difference_as_percent_of_the_mean_size": 0.3, "mean_absolute_difference_in_changes_between_members_as_percent_of_their_mean_size": 4.7}, "CCSD(T) against ωB97M-V": {"on_each_member's_sign": {"agree": 3, "disagree": 0}, "on_each_pair's_order": {"agree": 3, "disagree": 0}, "mean_difference": 0.0967, "mean_absolute_difference_as_percent_of_the_mean_size": 0.9, "mean_absolute_difference_in_changes_between_members_as_percent_of_their_mean_size": 11.2}}}, {"quantity": "the threshold at 0 K of dissociative attachment, with the electron on what remains, in eV", "methods_and_checks": ["A threshold is the least energy that an electron has to bring for the parts at rest, with no barrier or resonance calculated, and a negative one means that the step gives out energy. Single points in PySCF, in a triple-zeta basis with diffuse functions (quadruple zeta for CCSD(T)), on ωB97X-D3(BJ) structures, with a shared spin–orbit shift and, unless the value is vertical, zero-point energy. A member may never have been made. Each ion has the lowest form that any start reached. Other isomers weren't searched for, and may lie lower. Thresholds of attachment aren't checked against measurements."], "members": [{"member": "e⁻ + GeMe3 → GeMe2⁻ + CH3", "ωB97M-V": 1.54, "PBE0-D3(BJ)": 1.55, "r²SCAN-D4": 1.37, "B2GP-PLYP-D3(BJ)": 1.55, "CCSD(T)": 1.52}, {"member": "e⁻ + GeMe2Br → GeMeBr⁻ + CH3", "ωB97M-V": 0.59, "PBE0-D3(BJ)": 0.62, "r²SCAN-D4": 0.47, "B2GP-PLYP-D3(BJ)": 0.61, "CCSD(T)": 0.57}, {"member": "e⁻ + GeMeBr2 → GeBr2⁻ + CH3", "ωB97M-V": -0.33, "PBE0-D3(BJ)": -0.29, "r²SCAN-D4": -0.42, "B2GP-PLYP-D3(BJ)": -0.31, "CCSD(T)": -0.34}], "agreement": {"margin": 0.05, "all methods": {"on_each_member's_sign": {"agree": 3, "disagree": 0}, "on_each_pair's_order": {"agree": 3, "disagree": 0}}, "PBE0-D3(BJ) against ωB97M-V": {"on_each_member's_sign": {"agree": 3, "disagree": 0}, "on_each_pair's_order": {"agree": 3, "disagree": 0}, "mean_difference": 0.0267, "mean_absolute_difference_as_percent_of_the_mean_size": 3.3, "mean_absolute_difference_in_changes_between_members_as_percent_of_their_mean_size": 1.6}, "r²SCAN-D4 against ωB97M-V": {"on_each_member's_sign": {"agree": 3, "disagree": 0}, "on_each_pair's_order": {"agree": 3, "disagree": 0}, "mean_difference": -0.127, "mean_absolute_difference_as_percent_of_the_mean_size": 15.4, "mean_absolute_difference_in_changes_between_members_as_percent_of_their_mean_size": 4.3}, "B2GP-PLYP-D3(BJ) against ωB97M-V": {"on_each_member's_sign": {"agree": 3, "disagree": 0}, "on_each_pair's_order": {"agree": 3, "disagree": 0}, "mean_difference": 0.0167, "mean_absolute_difference_as_percent_of_the_mean_size": 2.0, "mean_absolute_difference_in_changes_between_members_as_percent_of_their_mean_size": 0.5}, "CCSD(T) against ωB97M-V": {"on_each_member's_sign": {"agree": 3, "disagree": 0}, "on_each_pair's_order": {"agree": 3, "disagree": 0}, "mean_difference": -0.0167, "mean_absolute_difference_as_percent_of_the_mean_size": 2.0, "mean_absolute_difference_in_changes_between_members_as_percent_of_their_mean_size": 0.5}}}]}